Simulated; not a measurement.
{"formula": "Pu2Hf2O5S2", "space_group": "I4/mmm", "property": "magnetic ground state among collinear orders", "method": {"name": "r²SCAN", "program": "dft", "known_error": "On compounds of Ce, Yb and the actinides in our tests, it told rightly whether a magnet has a net moment or is an antiferromagnet in 29 of 41, and gave moments to 30 of 43 that have no magnetic order."}, "notes": ["The moments are spins alone, and a site's is that within a sphere whose radius is about 0.4 of its atom's shortest bond.", "The values with spin–orbit coupling rest on a further run, with no atom moved and the spins started along c. All the others leave it out. A small change in an actinide's spin doesn't show that the coupling matters little.", "The polarisation is averaged over about 0.1 eV.", "A partly filled 5f shell has several states in r²SCAN, and a calculation can end in one that is up to 0.1 eV per atom above the lowest, with another gap and another ranking of the magnetic orders.", "The moments on plutonium are the spins alone, without the orbital moment, which opposes the spin and is usually as large or larger. The real moments on plutonium, and their order, may be quite different, or they may vanish. With five 5f electrons plutonium's real moment is about 1 μB at most, and with six it is zero, so a larger spin here doesn't mean a larger real moment.", "The ground state's two gaps alone don't show whether spin–orbit coupling has inverted the bands.", "r²SCAN can give a metal moments that are too large, or that the real one lacks, and can choose the wrong order."], "caution": "Some of these results are doubtful; see the notes after them.", "values": {"magnetic_order": "ferromagnetic", "kind_of_order_is_decided_in_this_method": false, "net_moment_μB_per_formula_unit": 10.0, "magnetisation_T": 0.62, "site_moments_μB": {"Pu": 4.55, "S": -0.05}, "spin_polarisation_at_fermi_level_percent": 100, "whole_band_gap_of_the_insulating_spin_eV": 2.78, "with_spin_orbit": {"sizes_of_spin_moments_μB": {"Pu": 4.4}, "net_spin_moment_μB_per_formula_unit": 9.75}, "without_it_on_the_same_k_points": {"sizes_of_spin_moments_μB": {"Pu": 4.55}, "net_spin_moment_μB_per_formula_unit": 10.0}, "list_of_orders": [{"order": "spins opposed in none of the Pu–Pu pairs at 3.97 Å, none at 4.66 Å, none at 5.62 Å and all at 8.15 Å", "energy_meV_per_magnetic_atom": -0.2}, {"order": "parallel spins", "energy_meV_per_magnetic_atom": 0}, {"order": "spins opposed in 1/4 of the Pu–Pu pairs at 3.97 Å, 1/4 at 4.66 Å, half at 5.62 Å and half at 8.15 Å", "energy_meV_per_magnetic_atom": 3.3}, {"order": "spins opposed in none of the Pu–Pu pairs at 3.97 Å, all at 4.66 Å, none at 5.62 Å and none at 8.15 Å", "energy_meV_per_magnetic_atom": 6.0}, {"order": "spins opposed in half of the Pu–Pu pairs at 3.97 Å, half at 4.66 Å, all at 5.62 Å and all at 8.15 Å", "energy_meV_per_magnetic_atom": 16.6}]}, "structure": {"cell": {"a": 3.972, "c": 23.737}, "sites": [["Pu", "4e", 0, 0, 0.3283], ["Hf", "4e", 0, 0, 0.0817], ["O", "2a", 0, 0, 0], ["O", "8g", 0, 0.5, 0.1045], ["S", "4e", 0, 0, 0.206]], "relaxed_in": "r²SCAN", "starting_structure": "a calculated one from the Alexandria database"}, "ground_state": {"method": "r²SCAN", "program": "dft", "energy_above_hull_meV_per_atom": 9}, "notes_on_the_results": {"notes": ["By their coarse meshes of k-points, the list's energies can be several meV off.", "The magnetic order is undecided, since the lowest states are too close to rank with confidence. One of them has opposed spins and no net moment, and the values are for another. The pairs that S bridges at over 140° are Pu–S–Pu at 5.62 Å (148°).", "This is the lowest state found from 11 collinear starts. The list's distances and energies, per Pu, are from rougher runs with fewer k-points, on the structure relaxed from parallel spins. With the full k-points, and relaxed only where that promised a gain, the best other state lies within 0.1 meV per Pu of it. The list leaves out further states, from +6.2 up.", "It is a half-metal, with its gap in the minority spin. r²SCAN puts the filled 5f levels of plutonium too high and the empty ones too low, which can close a gap, and then makes its magnetic order and spin polarisation unreliable. Such salts are usually insulators, so the real crystal may well have a gap."]}}